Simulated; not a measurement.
{"formula": "AgCdInS3", "space_group": "Cm", "property": "point defect", "of": {"defect": "In on Cd's site"}, "method": {"name": "r²SCAN+rVV10 supercell at one k-point, searched from several starting structures in PBEsol, corrected for its size, and set against HSE06's band edges", "program": "VASP 6.6.1, with our DFT code for the band edges and the permittivity, and pydefect 0.10.1 for the correction"}, "notes": ["Charges from +1 to −1 were calculated, in a supercell of 48 atoms whose images lie 10.0 Å apart. There, at one mean-value k-point, away from Γ, VASP relaxed ten defect structures with PBEsol, and then, with r²SCAN+rVV10, the best at each charge that the defect held. A relaxation stops, often at its first step in the second functional, once it is predicted to gain under 4 meV more in the first or 8 meV in the second, and that gain is counted. One that runs out of steps may have up to 50 meV left. The size correction (after Kumagai and Oba) uses a static permittivity of 9.2 to 10.3 by axis.", "Only the nearest neighbours are listed, so longer bonds may be left out.", "The remaining notes are on the crystal's structure and ground state.", "r²SCAN+rVV10 puts Cu's and Ag's filled d levels too high, so such a compound's gap is typically 0.6 to 1.1 eV too narrow, and can close."], "caution": "Some of these results are doubtful; see the notes after them.", "values": {"host_band_gap_eV": 1.25, "stable_charges": [1, 0], "transition_levels": [{"charges": "+1/0", "above_valence_band_eV": 1.23, "below_conduction_band_eV": 0.02, "kind": "shallow donor"}], "formation_energy_with_fermi_level_at_valence_band_top_eV": {"+1": -0.4, "0": 0.83}, "formation_energy_with_fermi_level_in_mid_gap_eV": 0.23, "growth_for_these_energies": {"favours_the_defect": "most", "chemical_potentials_from_elements_at_0_K_eV": {"In": -1.6, "Cd": -1.25}, "in_equilibrium_with": ["the phases into which the crystal would decompose, in its place", "elemental Ag", "solid Ag₂S from the Materials Project", "solid CdS from the Materials Project", "solid CdIn₂S₄ from the Materials Project"]}, "opposite_growth": {"chemical_potentials_from_elements_at_0_K_eV": {"In": -1.96, "Cd": -1.49}, "in_equilibrium_with": ["the phases into which the crystal would decompose, in its place", "solid Ag₂S from the Materials Project", "solid CdS from the Materials Project", "solid CdIn₂S₄ from the Materials Project", "solid AgS₂ (structure by analogy)"], "adds_to_formation_energy_eV": 0.12}}, "structure": {"cell": {"a": 13.647, "b": 4.076, "c": 5.87, "beta": 115.59}, "sites": [["Ag", "2a", 0, 0, 0], ["Cd", "2a", 0.3358, 0, 0.3373], ["In", "2a", 0.6627, 0, 0.6511], ["S", "2a", 0.167, 0, 0.9073], ["S", "2a", 0.5004, 0, 0.2547], ["S", "2a", 0.829, 0, 0.5848]], "relaxed_in": "r²SCAN+rVV10", "starting_structure": "a calculated one, made by putting other elements into a structure from the Materials Project or the Crystallography Open Database and relaxing it with the learned potential PET-OMat"}, "ground_state": {"method": "r²SCAN+rVV10", "program": "our DFT code", "energy_above_hull_meV_per_atom": 20, "magnetic_order": "none"}, "notes_on_the_results": {"notes": ["Aligned by the mean electrostatic potential, HSE06's valence-band top lies 0.46 eV below r²SCAN+rVV10's, and its conduction-band bottom 0.24 eV above r²SCAN+rVV10's, whose gap is 0.55 eV with the supercell's settings. Unless it is said below, a deep level stays put while those edges move, so its depth changes by that edge's shift.", "The level (+1/0) is shallow: no deeper state of its electron was found by a search that began in PBEsol, and a hydrogen-like model with a calculated band mass of 0.15 free-electron masses binds it by roughly 0.022 eV.", "At a charge of +1, it has 4 S at 2.44 to 2.51 Å, where Cd had 4 S at 2.49 to 2.58 Å.", "These energies put the crystal 20 meV per atom above its competing phases of other formulas, which is within the functional's error, so it is taken as level with them, which narrows the chemical potentials' range or fixes them.", "With the Fermi level at the valence-band top, the formation energy is 3.30 eV at a charge of −1. By these runs that charge is never stable, and in a larger cell the defect may not keep it.", "With the Fermi level less than 0.40 eV above the valence-band top its energy is below zero, so it would form until it had pushed the Fermi level back."], "on_the_method": {"known_error": "This sort of defect wasn't checked systematically, but donors' levels deeper than 0.1 eV were 0.4 eV from measured ones on average, and anion vacancies' 0.6 eV; formation energies were 0.5 eV off for Schottky and Frenkel pairs, nearly all in halides, and a like calculation of neutral oxygen vacancies was 0.8 eV off."}}, "run_times": {"this_property": ["Our DFT code, r²SCAN single point, 2 runs (6 atoms): 6 s (64 k-points) and 18 s (243 k-points) on 4 vCPUs (Intel Xeon).", "Our DFT code, r²SCAN single point with band energies, 2 runs (6 atoms, 144 k-points): 10 s (bands at 10 k-points) and 29 s (bands at 283 k-points) on 4 vCPUs (Intel Xeon).", "Our DFT code, HSE06 single point with band energies (6 atoms, 135 k-points, bands at 1 k-point): 2.4 min on 16 vCPUs (Intel Xeon).", "Our DFT code, r²SCAN single point with band energies (6 atoms, 135 k-points, bands at 4 k-points): 5 s on 4 vCPUs (Intel Xeon 6975P-C).", "Our DFT code, r²SCAN DFPT Γ-point phonons, permittivity and Born charges with their ground state (6 atoms, 243 k-points, further k-points of its own for the field's response): 7 s on one H100 GPU.", "pydefect, finite-size charge corrections, 13 runs: 2 to 3 s each on 4 vCPUs (AMD EPYC), summing to 35 s.", "Its runs, timed or not, include those on the perfect crystal, and any on an element, but not those behind its hull of competing phases."]}}